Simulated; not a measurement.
{"formula": "Sr2Ag3AuIn4", "space_group": "P-4m2", "property": "Bader charges", "method": {"name": "r²SCAN, with Bader's analysis of the density", "program": "our DFT code", "known_error": "In our tests on over 100 crystals, our DFT code's and VASP's mean charges of an element differed by 0.01 e in the median, and by about 0.3 e at most, in perchlorates, where our DFT code's match a calculation with all the electrons."}, "notes": ["Sites are numbered by element in the order of the structure's list, and are given only where an element's atoms differ by 0.05 e or more.", "A Bader charge is not an oxidation state: in a salt it's usually smaller, and in an alloy it also counts how the atoms share the space.", "Our own script averages the atoms' charges, and gives any maximum of the density on a bond between two like atoms of a non-metal or metalloid to those atoms.", "Electrons between the atoms, as in an electride, count as an atom's unless the density has a maximum there.", "The values leave out spin–orbit coupling."], "values": {"mean_charges_e": {"Sr": 1.43, "Ag": -0.68, "Au": -1.02, "In": 0.05}, "charges_of_unlike_sites_e": {"Ag1": -0.49, "Ag2": -0.77, "In1": -0.01, "In2": 0.0, "In3": 0.1}, "mean_basin_volumes_Å3": {"Sr": 21.1, "Ag": 26.4, "Au": 28.9, "In": 25.8}}, "structure": {"cell": {"a": 4.695, "c": 11.502}, "sites": [["Sr", "2g", 0, 0.5, 0.2427], ["Ag", "1a", 0, 0, 0], ["Ag", "2g", 0, 0.5, 0.6379], ["Au", "1b", 0.5, 0.5, 0], ["In", "1c", 0.5, 0.5, 0.5], ["In", "1d", 0, 0, 0.5], ["In", "2g", 0, 0.5, 0.8748]], "relaxed_in": "r²SCAN", "starting_structure": "a calculated one from the Alexandria database"}, "ground_state": {"method": "r²SCAN", "program": "our DFT code", "energy_above_hull_meV_per_atom": 43, "magnetic_order": "none"}, "run_times": {"this_property": ["Our DFT code, r²SCAN single point with Bader charges (10 atoms, 384 k-points): 35 s on 4 vCPUs (AMD EPYC)."]}}